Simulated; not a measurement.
{"formula": "Li2PtO3", "space_group": "C2/m", "property": "lattice thermal conductivity", "of": {"temperature_K": 300}, "method": {"name": "the phonons' Boltzmann equation with three-phonon, four-phonon and isotope scattering, and wave-like tunnelling between branches, on forces from r²SCAN", "program": "The DFT code, phono3py 4.13 and FourPhonon 1.3, with our own scripts for the force constants", "known_error": "In our test of r²SCAN near 300 K on 7 crystals with such strongly damped phonons, it was typically a factor of 1.4 from the measured value, and mostly too low."}, "notes": ["The crystal is taken as perfectly ordered, and any mixing of its elements on one kind of site, as in a solid solution, would usually lower the conductivity, and greatly if their masses differ widely.", "The conductivity is a mean over directions, for the perfect lattice as it is at 0 K, whether or not that survives to this temperature.", "The force constants were fitted to the forces in 118 randomly displaced supercells, with Born charges found by perturbation theory with r²SCAN.", "The strongest bonds set the cubic forces' share, which says little of a loosely held atom.", "The carriers' medians are weighted by the heat that each mode carries, and that of the free path needn't be the product of the other two. These medians follow whichever modes still carry the heat, so more scattering can raise them.", "Branches are counted from the lowest at each wavevector.", "The phonons' mesh has 810 wavevectors, and a listed mode's share of the heat is that of all its equivalent wavevectors together. The modes nearest Γ also stand for the longer waves that the mesh misses, so their shares, and those of the lowest frequencies, depend on the mesh. The four-phonon rates are sampled at random, so the lifetime and share of a mode that is scattered mostly that way can be far off.", "Tunnelling between branches is in the conductivity, and is left out of the shares of the heat and of the medians.", "This cell is nearly made up of copies of a smaller one, whose branches it folds together, so tunnelling's share isn't settled. In our test, on structures that a learned potential relaxed and with its forces, practically pure MgO, Si and AlN in cells of 16 to 64 atoms got 11 to 25% less conductivity than in their own cells, and up to 22% of it counted as tunnelling, against under 1%.", "An element's sites are numbered in the order in which the structure lists them.", "Wavevectors q are in the reciprocal axes of the conventional cell.", "The values leave out spin–orbit coupling.", "The remaining notes are on the crystal's structure and ground state.", "In our tests on compounds of Rh, Ir, Pd, Pt or Au with oxygen or a halogen, the gap in r²SCAN was typically 30 to 50% narrower than HSE06's, which may itself be too wide."], "caution": "Some of these results are doubtful; see the notes after them.", "structure": {"cell": {"a": 5.195, "b": 8.986, "c": 5.071, "beta": 110}, "sites": [["Li", "2a", 0, 0, 0], ["Li", "2d", 0, 0.5, 0.5], ["Li", "4g", 0, 0.3372, 0], ["Pt", "4h", 0, 0.1667, 0.5], ["O", "4i", 0.2319, 0, 0.7357], ["O", "8j", 0.249, 0.1735, 0.2668]], "relaxed_in": "r²SCAN", "starting_structure": "a calculated one from the Open Quantum Materials Database"}, "values": {"conductivity_W_per_m_K": 4.3, "conductivity_by_axis_W_per_m_K": {"a": 5.1, "b": 4.9, "c": 3.3}, "principal_conductivities_W_per_m_K": [2.9, 4.9, 5.2], "isotopically_pure_conductivity_W_per_m_K": 4.3, "conductivity_in_100_nm_grains_W_per_m_K": 3.2, "conductivity_by_axis_within_one_100_nm_grain_W_per_m_K": {"a": 3.9, "b": 3.7, "c": 2.2}, "frequency_below_which_heat_is_carried_in_100_nm_grains_cm-1": {"50%": 80, "90%": 287}, "percent_of_heat_by_the_lowest_three_branches_in_100_nm_grains": 76, "lattice_thermal_diffusivity_mm2_per_s": 1.3, "isochoric_heat_capacity_MJ_per_m3_K": 3.41, "heat_carriers": {"median_free_path_nm": 20, "median_speed_km_per_s": 2.9, "median_lifetime_ps": 6.0, "percent_of_heat_capacity_that_carries_half_the_heat": 0.77}, "frequency_below_which_heat_is_carried_cm-1": {"50%": 64, "90%": 215}, "percent_of_heat_by_frequency_cm-1": {"0 to 50": 38, "50 to 100": 37, "100 to 150": 10, "150 to 200": 4, "200 to 250": 3, "250 to 300": 1, "300 to 350": 1, "350 to 400": 0, "400 to 450": 1, "over 450": 5}, "percent_of_heat_by_branch": {"1": 15, "2": 43, "3": 24, "4": 4, "5": 2, "6": 1, "7 to 36": 11}, "modes_that_carry_the_most_heat": [{"branch": 2, "at": "q = (0, 1/5, 0)", "equivalent_wavevectors": 2, "frequency_cm-1": 22, "speed_km_per_s": 3.0, "lifetime_ps": 120, "percent_of_heat": 4.8}, {"branch": 2, "at": "q = (1/9, 0, −1/9)", "equivalent_wavevectors": 2, "frequency_cm-1": 28, "speed_km_per_s": 3.1, "lifetime_ps": 95, "percent_of_heat": 4.0}, {"branch": 3, "at": "q = (1/9, 0, 0)", "equivalent_wavevectors": 2, "frequency_cm-1": 42, "speed_km_per_s": 5.4, "lifetime_ps": 25, "percent_of_heat": 3.1}, {"branch": 1, "at": "q = (1/9, 0, −1/9)", "equivalent_wavevectors": 2, "frequency_cm-1": 26, "speed_km_per_s": 3.0, "lifetime_ps": 74, "percent_of_heat": 2.9}, {"branch": 2, "at": "q = (0, 1/5, 1/9)", "equivalent_wavevectors": 4, "frequency_cm-1": 32, "speed_km_per_s": 3.0, "lifetime_ps": 38, "percent_of_heat": 2.6}, {"branch": 2, "at": "q = (1/9, 1/5, 0)", "equivalent_wavevectors": 4, "frequency_cm-1": 33, "speed_km_per_s": 3.0, "lifetime_ps": 36, "percent_of_heat": 2.5}, {"branch": 3, "at": "q = (0, 0, 1/9)", "equivalent_wavevectors": 2, "frequency_cm-1": 36, "speed_km_per_s": 4.5, "lifetime_ps": 22, "percent_of_heat": 2.0}, {"branch": 2, "at": "q = (1/9, 0, 1/9)", "equivalent_wavevectors": 2, "frequency_cm-1": 35, "speed_km_per_s": 2.9, "lifetime_ps": 62, "percent_of_heat": 1.7}], "heat_capacity_weighted_anharmonic_linewidth_percent_of_frequency": 5.1, "that_linewidth_without_four_phonon_scattering_percent": 2.6, "cubic_forces_at_classical_thermal_displacements_percent_of_harmonic": 15, "four_phonon_percent_of_heat_carrying_phonons_scattering": 21, "tunnelling_percent_of_conductivity": null}, "ground_state": {"method": "r²SCAN", "program": "dft", "energy_above_hull_meV_per_atom": 0, "magnetic_order": "none"}, "notes_on_the_results": {"notes": ["The direction of the lowest principal value lies 4° from the normal to a and b.", "The conductivity would be 32% higher without four-phonon scattering, and unchanged in the relaxation-time approximation.", "Our own correction for the longest sound waves, which phono3py's mesh samples poorly, gives 12% of the conductivity.", "The grains' walls are taken to scatter every phonon. The conductivity in grains includes 0.48 W/(m K) of tunnelling, which was calculated again with the walls' scattering added to the modes' widths. The values by axis within one grain include tunnelling.", "Tunnelling isn't calculated again for the mean values without four-phonon scattering and with one isotope of each element, but is held at 0.48 W/(m K).", "By the fitted force constants, the lowest optical mode at Γ is 154 cm⁻¹, moving the atoms mostly along a, with 95% of its kinetic energy on Li (58% on Li3 and 36% on Li1); and the lowest mode of the waves that double the cell, at q = (0, 0, 1/2), is 57 cm⁻¹, moving the atoms mostly along b, with 81% of its kinetic energy on Pt and 18% on O (12% on O2). A mode can be low because its atoms are heavy, so these shares needn't show which atom is held most loosely.", "At 300 K its phonons are strongly damped. Heat then also shifts their frequencies, which is left out, and can change the value by a third or more.", "A separate calculation of its harmonic spectrum, by frozen waves, found no imaginary mode at its own wavevectors."]}, "run_times": {"this_property": ["Drawing of randomly displaced supercells: 2 s on 4 vCPUs (AMD EPYC).", "r²SCAN single point, 34 runs (60 atoms): from 7 s (9 k-points) to 14 s (16 k-points) on 16 vCPUs (AMD EPYC), summing to 5.8 min.", "r²SCAN single point, 88 runs: from 9 s (36 atoms, 2×2×2 k-mesh) to 23 s (48 atoms, 12 k-points) on 4 vCPUs (AMD EPYC), summing to 24 min.", "r²SCAN DFPT permittivity and Born charges with their ground state (12 atoms, 135 k-points, further k-points of its own for the field's response): 8 s on 16 vCPUs (AMD EPYC).", "phono3py and FourPhonon, phonon Boltzmann transport with three-phonon scattering and randomly sampled four-phonon processes, after a fit of force constants to given forces (12 atoms, 810 three-phonon q-points): 6.9 min on 16 vCPUs (AMD EPYC).", "Together these used 5.0 vCPU-hours."]}}